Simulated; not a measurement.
{"formula": "Ca5As2OS", "space_group": "Cmc2_1", "property": "orbital make-up of the electronic states", "method": {"name": "r²SCAN, with Löwdin's projections of the states", "program": "our DFT code", "known_error": "In our tests on 61 crystals, our DFT code and VASP agreed within 0.05 eV on a centre and 1 point on a share nine times in ten, but another choice of orbitals often changes a share by 10 to 60% of itself, and typically moves a centre by 0.1 eV, or by 0.3 for an early metal's d and 0.7 for a metal's p."}, "notes": ["Our DFT code projects the states on free atoms' orbitals, made orthogonal by Löwdin's method, and our own script averages over energy, so counts and shares are approximate.", "A shell's centre is the mean energy of the middle 80% of its filled states, over all its element's atoms, and its marks are the means around their 10% and 90% points. Its count includes its share of the bonds, so a formally empty shell has one too.", "What a shell has below the lowest energy that is counted, as in the 2s bands of N, O and F, is left out, so its count can be short.", "Energies are from the valence-band top, and states are counted down to −12 eV, or −17 for As 4s. A shell may have gaps between its marks, so its centre is a mean and needn't be a level. Weight in a distant band can pull a mark far out, and the centre too.", "The shares of the highest filled and the lowest empty state are means over any states that are degenerate with them. Those within 0.3 eV can differ, since a flatter band nearby can outweigh that state.", "The rest of the states lies in shells that aren't named, such as most elements' outer s, or in no orbital, as between the atoms. Most metals' empty p shells aren't projected on, so their neighbours' counts and shares take in part of that weight.", "The empty d shell of Ca is projected on for the shares, and not for the counts.", "The d shell of Ca is wide enough to take in part of the neighbours' states, so its weight in the filled states can be too high.", "The remaining notes are on the crystal's structure and ground state.", "The gap in r²SCAN is typically 20 to 30% too narrow, by our tests."], "values": {"filled_shells": {"As 4s": {"electrons_per_atom": 1.8, "centre_eV": -9.49, "lower_mark_eV": -9.7, "upper_mark_eV": -9.1}, "As 4p": {"electrons_per_atom": 5.0, "centre_eV": -1.34, "lower_mark_eV": -2.4, "upper_mark_eV": -0.6}, "O 2p": {"electrons_per_atom": 5.4, "centre_eV": -3.5, "lower_mark_eV": -4.0, "upper_mark_eV": -2.8}, "S 3p": {"electrons_per_atom": 5.4, "centre_eV": -3.3, "lower_mark_eV": -4.0, "upper_mark_eV": -2.1}}, "shares_within_0.3_eV_of_the_valence_band_top_percent": {"As 4p": 80, "Ca 3d": 16, "S 3p": 1, "the rest": 3}, "shares_within_0.3_eV_of_the_conduction_band_bottom_percent": {"Ca 3d": 83, "As 4p": 2, "O 2p": 1, "S 3p": 1, "the rest": 14}, "shares_of_the_highest_filled_state_percent": {"As 4p": 88, "Ca 3d": 8, "S 3p": 1, "the rest": 3}, "shares_of_the_lowest_empty_state_percent": {"Ca 3d": 91, "O 2p": 1, "the rest": 8}}, "structure": {"cell": {"a": 4.186, "b": 16.77, "c": 11.892}, "sites": [["Ca", "4a", 0, 0.0084, 0], ["Ca", "4a", 0, 0.1337, 0.2242], ["Ca", "4a", 0, 0.1705, 0.5872], ["Ca", "4a", 0, 0.212, 0.8955], ["Ca", "4a", 0, 0.4635, 0.2417], ["As", "4a", 0, 0.3663, 0.535], ["As", "4a", 0, 0.3915, 0.9102], ["O", "4a", 0, 0.0368, 0.6744], ["S", "4a", 0, 0.2969, 0.2338]], "relaxed_in": "r²SCAN", "starting_structure": "a calculated one from the Alexandria database"}, "ground_state": {"method": "r²SCAN", "program": "our DFT code", "energy_above_hull_meV_per_atom": 93, "magnetic_order": "none"}, "run_times": {"this_property": ["Our DFT code, r²SCAN single point with density of states, 2 runs (18 atoms, 108 k-points, 980-point k-mesh for the density of states): 79 s to 1.8 min each on 16 vCPUs (AMD EPYC).", "Of these, the runs added for the analysis of the shells (methods run: r²SCAN) used 29 vCPU-minutes.", "Of these, the runs added for the analysis of the band edges (methods run: r²SCAN) used 21 vCPU-minutes.", "A calculation may also rest on runs that weren't added for it."]}}